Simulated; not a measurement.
{"formula": "Mn2NbO3(PO4)", "space_group": "Cm", "property": "electric field gradients and quadrupole couplings", "method": {"name": "r²SCAN+U (U = 1.7 eV on Mn)", "program": "dft", "known_error": "In our tests on 74 crystals, none a known magnet or with a U, 83 quadrupole couplings lay typically 10% from the measured ones, but small ones can be far off, and in four salts with nearly degenerate d orbitals Fe's Mössbauer splittings were mostly 1.6 to 3 times too large."}, "notes": ["The gradients are for atoms at rest. Vzz is the tensor's principal value of largest size. A coupling is the size of eQVzz/h, for the isotope's tabulated quadrupole moment Q (Stone, IAEA, INDC(NDS)-0833, 2021). A site's number counts its element's sites in the structure's order.", "The gradients are those of the magnetic state, whose order, uneven filling of the orbitals or slight distortion can give a site a gradient or an asymmetry that the structure's symmetry forbids. Where it makes a site's atoms differ, the largest is given. An NQR line leaves out the hyperfine field of that order, which would split it.", "The remaining notes are on the crystal's structure and ground state.", "In our tests on oxides of divalent Mn or Ni, the gap in r²SCAN with a U was mostly too narrow, by up to 1.8 eV.", "r²SCAN+U can choose the wrong magnetic order, or give one to a crystal that really has none."], "caution": "Some of these results are doubtful; see the notes after them.", "structure": {"cell": {"a": 6.532, "b": 8.741, "c": 5.048, "beta": 102.16}, "sites": [["Mn", "4b", 0, 0.1947, 0], ["Nb", "2a", 0.2504, 0, 0.5853], ["P", "2a", 0.7302, 0, 0.3962], ["O", "2a", 0.1207, 0, 0.2209], ["O", "2a", 0.5364, 0, 0.529], ["O", "2a", 0.9209, 0, 0.6405], ["O", "4b", 0.2277, 0.3548, 0.2252], ["O", "4b", 0.2596, 0.1767, 0.7864]], "relaxed_in": "r²SCAN+U (U = 1.7 eV on Mn)", "starting_structure": "a calculated one from the Open Quantum Materials Database"}, "values": {"sites": {"Mn": {"Vzz_1e21_V_per_m2": -5.94, "asymmetry": 0.61, "isotope": "55Mn", "quadrupole_coupling_size_MHz": 47.4, "highest_NQR_line_MHz": 13.4}, "Nb": {"Vzz_1e21_V_per_m2": 8.69, "asymmetry": 0.99, "isotope": "93Nb", "quadrupole_coupling_size_MHz": 67.2, "highest_NQR_line_MHz": 10.3}, "P": {"Vzz_1e21_V_per_m2": 2.59, "asymmetry": 0.57}, "O1": {"Vzz_1e21_V_per_m2": -2.0, "asymmetry": 0.25, "isotope": "17O", "quadrupole_coupling_size_MHz": 1.24, "highest_NQR_line_MHz": 0.367}, "O2": {"Vzz_1e21_V_per_m2": 9.59, "asymmetry": 0.03, "isotope": "17O", "quadrupole_coupling_size_MHz": 5.94, "highest_NQR_line_MHz": 1.78}, "O3": {"Vzz_1e21_V_per_m2": 9.08, "asymmetry": 0.3, "isotope": "17O", "quadrupole_coupling_size_MHz": 5.62, "highest_NQR_line_MHz": 1.66}, "O4": {"Vzz_1e21_V_per_m2": 9.1, "asymmetry": 0.44, "isotope": "17O", "quadrupole_coupling_size_MHz": 5.63, "highest_NQR_line_MHz": 1.63}, "O5": {"Vzz_1e21_V_per_m2": -3.14, "asymmetry": 0.62, "isotope": "17O", "quadrupole_coupling_size_MHz": 1.95, "highest_NQR_line_MHz": 0.548}}}, "ground_state": {"method": "r²SCAN+U", "program": "dft", "energy_above_hull_meV_per_atom": 31, "magnetic_order": "antiferromagnetic"}, "notes_on_the_results": {"notes": ["By Löwdin's projections, Nb's d orbitals hold 3.08 electrons, and dxy + dx²−y² − (dxz + dyz)/2 − dz² is +0.20, with z along the axis of Vzz. These counts move charge from anions to cations, so they compare only between sites with like neighbours, and to about 0.03 electron. A positive imbalance makes Vzz more positive, but uneven p orbitals, which aren't counted, often outweigh it.", "Where the asymmetry is near 1, Vzz's sign and axis say little."]}, "run_times": {"this_property": ["r²SCAN+U single point with electric field gradients (22 atoms, 144 k-points, spin-polarised): 35 s on 16 vCPUs (AMD EPYC).", "r²SCAN+U single point (22 atoms, 144 k-points, spin-polarised): 35 s on 16 vCPUs (AMD EPYC).", "Together these used 19 vCPU-minutes."]}}